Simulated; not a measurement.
{"formula": "C2PCl9", "space_group": "R-3m", "property": "relaxed structure and formation energy", "method": {"name": "r²SCAN+rVV10", "program": "dft", "known_error": "On crystals of molecules or chains in our tests, it missed measured formation enthalpies by 0.07 eV per atom and volumes by 3% on average. Its competing phases and elements may have used any of our builds. Put on one zero, their energies agreed within 0.13 meV per atom in nine of ten, but about one magnetic run in fifty ended in another state."}, "notes": ["A learned potential took the relaxation's first steps, and DFT finished it. No distortion of lower symmetry was looked for, except any that an order of spins or orbitals brings, so the crystal may be unstable against one.", "The hull is built from a list of measured and predicted phases of these elements, in the same method. Most of those were relaxed by a learned potential and then loosely by DFT, which in a few left the potential's cell as it was.", "The cohesive energy is relative to free atoms, and not to free molecules.", "A label such as C1 counts that element's sites, in the structure's order.", "Our list of phases has no other structure of this formula, so none was compared.", "In a crystal of molecules, the gap in r²SCAN+rVV10 was typically 35 to 45% narrower than by G₀W₀ in our tests."], "structure": {"cell": {"a": 10.293, "c": 17.363}, "sites": [["C", "6c", 0, 0, 0.127], ["C", "6c", 0, 0, 0.3595], ["P", "6c", 0, 0, 0.2429], ["Cl", "18h", 0.0936, 0.9064, 0.6056], ["Cl", "18h", 0.0936, 0.9064, 0.9073], ["Cl", "18h", 0.1147, 0.8853, 0.2432]], "relaxed_in": "r²SCAN+rVV10", "before_relaxation": {"source": "a calculated one from the Materials Cloud three-dimensional crystals database, as copied in the data set Massive Atomic Diversity", "space_group": "R-3m", "cell": {"a": 10.651, "c": 18.239}, "sites": [["C", "6c", 0, 0, 0.1299], ["C", "6c", 0, 0, 0.3507], ["P", "6c", 0, 0, 0.2402], ["Cl", "18h", 0.0902, 0.9098, 0.6168], ["Cl", "18h", 0.0902, 0.9098, 0.9022], ["Cl", "18h", 0.1115, 0.8885, 0.2405]]}}, "values": {"formation_energy_eV_per_atom": -0.41, "energy_above_hull_meV_per_atom": 136, "cohesive_energy_eV_per_atom": 2.97, "band_gap_eV": 3.87, "gap_is_direct": false, "least_direct_gap_eV": 3.96, "density_g_per_cm3": 2.34, "volume_Å3_per_atom": 22.13, "magnetic_order": "none", "dimensions_of_bonding": 0, "is_polar": false, "nearest_neighbours_Å": {"C–Cl": 1.77, "C–P": 2.01, "P–Cl": 2.05}, "neighbours": {"C1": "3 Cl at 1.77 Å and 1 P at 2.01 Å", "C2": "3 Cl at 1.78 Å and 1 P at 2.02 Å", "P": "2 C at 2.01 and 2.02 Å and 3 Cl at 2.05 Å", "Cl1": "1 C at 1.78 Å", "Cl2": "1 C at 1.77 Å", "Cl3": "1 P at 2.05 Å"}, "lowest_mixture_of_other_formulas": [{"formula": "PCl5", "space_group": "C2/m", "share_of_atoms": 0.5, "formation_energy_eV_per_atom": -0.825, "structure_is_from": "the Materials Project"}, {"formula": "C2Cl6", "space_group": "Pnma", "share_of_atoms": 0.444, "formation_energy_eV_per_atom": -0.301, "structure_is_from": "the Materials Project"}, {"formula": "C", "share_of_atoms": 0.056}], "energy_above_that_mixture_meV_per_atom": 136}, "notes_on_the_results": {"notes": ["The strongest bonds, judged by their lengths, form separate C₂PCl₉ groups, and the shortest contact between those is Cl–Cl at 3.42 Å.", "The formation energy is relative to graphite, black P (measured enthalpies usually start from red P or else from white P, which lies higher) and Cl₂ molecules.", "The PCl₅ in the mixture lies 8 meV per atom below a measured form, which is in space group P4/n (COD 1538496).", "No moments survive from a start with parallel spins.", "The band gap is indirect, from a point near k = (0.32, 0.25, 0.07) to a point near k = (0, 0, 1.3). The least direct gap lies at a point near k = (0, 0, 1.3). Here k is in the reciprocal axes of the conventional cell."]}, "run_times": {"relaxation_and_ground_state": ["The learned potential PET-MAD, first guess at the structure, which DFT may not use (24 atoms): 23 s on 4 vCPUs (AMD EPYC).", "r²SCAN+rVV10 single point (24 atoms, 3×3×3 k-mesh, spin-polarised): 8 s on 16 vCPUs (AMD EPYC).", "r²SCAN+rVV10 relaxation, 2 runs (24 atoms): 7 s (80 k-points, 2 steps) and 13 s (3×3×3 k-mesh, 7 steps) on 16 vCPUs (AMD EPYC).", "r²SCAN+rVV10 single point with band energies, 3 runs (24 atoms, 3×3×3 k-mesh): from 9 s (bands at 33 k-points) to 11 s (bands at 26 k-points) on 16 vCPUs (AMD EPYC), summing to 30 s.", "Together these used 17 vCPU-minutes."]}}